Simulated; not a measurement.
{"fragment": "CO2", "formula": "CO2", "face": "Ir(211)", "about": "Part of a network of reactions for the thermal atomic layer deposition of Ir on itself. The slab was cut from the crystal at rev-vdW-DF2's lattice (a = 3.859 Å), and is 8.5 Å thick, with its lowest 50% of atoms held. It has (111) terraces three atoms wide, between (100) steps. In rev-vdW-DF2's tests of this slab with Cl, CO and an adatom, a finer k-mesh than the energies' moved an energy of adsorption by up to 0.008 eV (0.4%), a wider cell (where the site was the same) by 0.009 eV (0.5%), and more held layers by 0.02 eV (1.2%), where the percentages are of those energies' mean size.", "method": "Plane-wave PAW DFT. rev-vdW-DF2 made the structures and vibrations, from starts that learned potentials proposed, and r²SCAN+rVV10, optB88-vdW and RPBE are single points on those structures. optB88-vdW is close kin to rev-vdW-DF2, so their agreement shows little, and RPBE has no dispersion, so it binds large fragments too weakly. A star marks what is adsorbed. Each fragment is alone in its cell on a clean face, where a film that grows is crowded and rough. Energies are electronic, with no zero-point energy unless they say so. The slab is Ir72, with its lowest 36 atoms held, in a cell of 1.09 nm² by 25 Å, with a dipole correction. Its k-mesh is 2×2 shifted for structures and 3×3 shifted for energies, which are extrapolated from a Gaussian smearing of 0.2 eV. Each energy had a search for lower electronic states. rev-vdW-DF2's also tested for a magnet, and the other methods have spin only where it found one. Free molecules and solids were relaxed in rev-vdW-DF2 too, in cells and meshes of their own, and each method has one cutoff for them and the slab. Atoms count as bonded within 1.22 times the sum of their covalent radii plus 0.1 Å, and hollows of different stacking aren't told apart. Wavenumbers are with the slab held still, so by the reduced mass the stretch of a bond to one of its atoms is too low, by up to about half where that atom is much the lighter.", "search": "The learned potential PET-MAD relaxed 112 starts, which were made by docking it at random sites. It then tried 64 changes to the lowest. Another learned potential relaxed 144 more starts. DFT relaxed 5 of the proposed structures.", "known_errors": ["Against 9 binding energies of H, O and small molecules on Ru, Rh and Ir, derived from measurements, the mean absolute error was 0.33 eV (29% of the mean size) in rev-vdW-DF2, 0.49 (43%) in r²SCAN+rVV10, 0.33 (29%) in optB88-vdW and 0.29 (25%) in RPBE. In rev-vdW-DF2, all of them were too strong. RPBE's error is mostly that of NH₃ and two alkanes, which it binds too weakly or not at all. In rev-vdW-DF2, 7 differences between them of over 0.2 eV (0.61 on average) were 25% off, and 100% had the right sign. So rev-vdW-DF2 missed our pass mark (0.2 eV and 25%, with differences under 50% off and 85% right in sign). Trends between faces are barely tested. No measured case had a halogen, a precursor or a large ligand, or was on Mo or a compound.", "A random 75 early fragments were searched again, about three times as hard and from another seed. In rev-vdW-DF2 that found a state over 0.1 eV lower (3% of a mean formation energy) in 6 of them, by at most 0.8 eV. The larger ones among them had had about 50 to 65 starts on PET-MAD, where later ones have 112."], "adsorption_energy_eV": {"reaction": "CO2(g) → CO2*", "rev-vdW-DF2": -0.62, "r²SCAN+rVV10": -0.79, "optB88-vdW": -0.61, "RPBE": -0.07, "range": "0.72 eV, 138% of their mean size (0.18 eV without RPBE)", "signs": "agree"}, "formation_energy_eV": {"reaction": "2 H2O(g) + CH4(g) → CO2* + 4 H2(g)", "rev-vdW-DF2": 1.36, "r²SCAN+rVV10": 1.53, "optB88-vdW": 1.26, "RPBE": 1.95, "range": "0.69 eV, 45% of their mean size (0.27 eV without RPBE)", "signs": "agree"}, "desorption": {"about": "Whole, by detailed balance with an ideal gas, assuming that every collision sticks with no barrier, on 15 sites a nm². It may react sooner. The adsorbate's atoms vibrate harmonically on a rigid slab, with imaginary modes and those under 50 cm⁻¹ raised to that, which understates the entropy of what is loosely bound.", "°C": [200, 300, 400], "rev-vdW-DF2_zero_point_change_on_adsorbing_eV": -0.01, "free_energy_of_adsorption_at_10_Pa_eV": {"rev-vdW-DF2": [0.48, 0.71, 0.93], "r²SCAN+rVV10": [0.31, 0.54, 0.76], "optB88-vdW": [0.49, 0.72, 0.94]}, "log10_rate_constant_per_s": {"rev-vdW-DF2": [9.2, 10.3, 11.0], "r²SCAN+rVV10": [7.4, 8.8, 9.7], "optB88-vdW": [9.3, 10.3, 11.1], "range": [1.9, 1.5, 1.4]}, "unbound_at_this_structure_or_too_weakly_bound_for_a_rate_in": ["RPBE"]}, "in_rev-vdW-DF2": {"bonded": "C to 1 Ir; O to 1 Ir", "bonds_to_the_slab_Å": {"C2–Ir(s)": [2.05], "O3–Ir(s)": [2.04]}, "own_bonds_Å": {"O1–C2": 1.21, "C2–O3": 1.31}, "bader_charge_e": -0.53, "bader_charges_e": {"O1": -1.03, "C2": 1.49, "O3": -0.98}, "work_function_eV": {"clean": 5.53, "with_it": 6.16}, "d_band_centre_of_the_bonded_atoms_when_clean_eV": -1.9, "largest_move_of_a_slab_atom_Å": 0.06, "wavenumbers_cm-1": "35 99 161 206 381 516 722 1022 1643", "poses_and_their_eV_above_it_on_the_structures_mesh": [["C to 1 Ir; O to 1 Ir", 0.0], ["O to 1 Ir; C to 1 Ir", 0.0], ["O to 1 Ir (×2); C to 1 Ir", 0.04], ["O to 2 Ir; C to 2 Ir; O to 1 Ir", 0.31]], "structure_Å": "O1 0.00 0.00 2.79; C2 -0.73 0.37 1.90; O3 -1.72 1.23 1.94; Ir(s) -0.41 -0.47 0.05; Ir(s) -2.50 1.26 0.06"}, "run_times": ["a search for a fragment's poses with the learned potential PET-MAD (75 atoms): 327 s on 16 vCPUs (AMD EPYC).", "relaxations with a learned potential, and not DFT (75 atoms): 18 s on one shared H100.", "rev-vdW-DF2 relaxation of a slab, 6 runs (72 to 75 atoms): 37 to 141 s each on 16 vCPUs (AMD EPYC, Intel Xeon).", "rev-vdW-DF2 single point on a slab, with a search for lower electronic states, 4 runs (72 to 75 atoms): 23 to 1,035 s each on 16 vCPUs (AMD EPYC, Intel Xeon).", "r²SCAN+rVV10 single point on a slab, with a search for lower electronic states, 2 runs (72 to 75 atoms): 120 to 211 s each on 16 vCPUs (AMD EPYC).", "optB88-vdW single point on a slab, with a search for lower electronic states, 2 runs (72 to 75 atoms): 48 to 210 s each on 16 vCPUs (AMD EPYC, Intel Xeon).", "RPBE single point on a slab, with a search for lower electronic states, 2 runs (72 to 75 atoms): 37 to 104 s each on 16 vCPUs (AMD EPYC, Intel Xeon).", "rev-vdW-DF2 force constants of an adsorbate by finite differences in the DFT code (75 atoms): 292 s on 16 vCPUs (AMD EPYC)."]}